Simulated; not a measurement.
{"formula": "PtHg", "space_group": "P4/mmm", "property": "relaxed structure and ground state", "method": {"name": "r²SCAN0", "program": "dft", "in_general": "The crystal is relaxed with density functional theory in a plane-wave PAW code, using r²SCAN0, a hybrid of r²SCAN with a quarter of exact exchange, with spin. DFT starts from a learned potential's guess (PET-MAD or PET-OMat) where that lies near the starting structure, and from the starting structure too where the guess goes far. A few collinear magnetic orders are tried wherever a moment survives, and the relaxation keeps the starting symmetry unless such an order lowers it. All this is at 0 K, for perfectly ordered crystals, without zero-point energy, spin–orbit coupling, a Hubbard U or long-range dispersion forces. Here r²SCAN relaxes each crystal first and searches its magnetic orders. r²SCAN0 then relaxes it again on a coarser k-mesh, and its energy is corrected to the usual mesh by the change that r²SCAN shows between the two. In HSE06, where we tested it, that leaves an error of about 2 meV per atom in an insulator, and up to 20 in a metal. Where both functionals give a crystal no moments and a gap of over 0.15 eV, and r²SCAN shows that the coarser mesh displaces its structure, that is corrected in the same way."}, "notes": ["r²SCAN0 began from r²SCAN's result, and ran on a coarser k-mesh. Its energy is corrected to the usual mesh by the change that r²SCAN shows between the two, which in a metal leaves it uncertain by 5 to 20 meV per atom."], "values": {"volume_Å3_per_atom": 17.32, "density_g_per_cm3": 18.97, "formation_energy_eV_per_atom": -0.144, "band_gap_eV": 0.0, "magnetic_order": "none"}, "structure": {"cell": {"a": 2.991, "c": 3.872}, "sites": [["Pt", "1a", 0, 0, 0], ["Hg", "1d", 0.5, 0.5, 0.5]], "relaxed_in": "r²SCAN0", "starting_structure": "a measured one from the Crystallography Open Database", "before_relaxation": {"space_group": "P4/mmm", "cell": {"a": 2.971, "c": 3.825}, "sites": [["Pt", "1a", 0, 0, 0], ["Hg", "1d", 0.5, 0.5, 0.5]]}}, "measured": ["Measured at an unlisted temperature: a = 2.971 Å and c = 3.825 Å (Monatshefte für Chemie 84, 692, 1953; COD 1523215). The relaxed volume is 2.6% larger."], "notes_on_the_results": {"notes": ["Relaxed PtHg: space group P4/mmm, 2 atoms in the primitive cell, 17.32 Å³ per atom, 18.97 g/cm³", "Neighbours: Pt has 8 Hg at 2.87 Å and 4 Pt at 2.99 Å [cuboctahedron]. Hg has 8 Pt at 2.87 Å and 4 Hg at 2.99 Å [cuboctahedron].", "Formation energy: −0.144 eV per atom, from fcc Pt (space group Fm-3m, ferromagnetic in the lowest state that our search found in r²SCAN0, unlike the real metal) and bcc Hg (space group Im-3m; r²SCAN0 puts this form 18 meV per atom lower than α-Hg).", "Magnetism: no moments. No lower state with moments came from a search in r²SCAN, or from a start with high spins in r²SCAN0.", "r²SCAN had relaxed the crystal to 17.59 Å³ per atom.", "Band gap (r²SCAN0): none, so it is a metal."]}, "run_times": {"this_calculation": ["r²SCAN single point, 6 runs (2 atoms): from 3 s (256 k-points, spin-polarised) to 7 s (5,808 k-points) on 4 vCPUs, summing to 28 s.", "r²SCAN relaxation, 2 runs (2 atoms): 5 s (2,592 k-points, 5 steps) and 16 s (5,808 k-points, 7 steps) on 4 vCPUs.", "r²SCAN0 single point, 3 runs (2 atoms, 1,372 k-points): from 31 s to 3.8 min (spin-polarised) on 16 vCPUs, summing to 6.5 min.", "r²SCAN0 relaxation (2 atoms, 1,372 k-points, 5 steps): 3.7 min on 16 vCPUs (Intel Xeon).", "Together these used 2.8 vCPU-hours."]}}